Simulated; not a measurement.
{"formula": "NiF4", "space_group": "C2/m", "property": "Bader charges", "method": {"name": "r²SCAN+U+rVV10 (U = 2.4 eV on Ni), with Bader's analysis of the density", "program": "our DFT code", "known_error": "In our tests on over 100 crystals, our DFT code's and VASP's mean charges of an element differed by 0.01 e in the median, and by about 0.3 e at most, in perchlorates, where our DFT code's match a calculation with all the electrons."}, "notes": ["Sites are numbered by element in the order of the structure's list, and are given only where an element's atoms differ by 0.05 e or more.", "A Bader charge is not an oxidation state: in a salt it's usually smaller, and in an alloy it also counts how the atoms share the space.", "Our own script averages the atoms' charges, and gives any maximum of the density on a bond between two like atoms of a non-metal or metalloid to those atoms.", "The remaining notes are on the crystal's structure and ground state.", "In our tests on five chlorides and bromides, the gap in r²SCAN with a U was up to 1.5 eV too narrow. We have tested no fluoride, whose gap may be several eV too narrow.", "r²SCAN+U+rVV10 can choose the wrong magnetic order, or give one to a crystal that really has none."], "caution": "The crystal's structure or ground state is in some doubt; see the notes after the results.", "values": {"mean_charges_e": {"Ni": 1.48, "F": -0.37}, "charges_of_unlike_sites_e": {"F1": -0.73, "F2": -0.01}, "mean_basin_volumes_Å3": {"Ni": 9.1, "F": 13.2}}, "structure": {"cell": {"a": 5.3, "b": 3.057, "c": 7.712, "beta": 98.38}, "sites": [["Ni", "2a", 0, 0, 0], ["F", "4i", 0.3063, 0, 0.873], ["F", "4i", 0.4612, 0, 0.5832]], "relaxed_in": "r²SCAN+U+rVV10 (U = 2.4 eV on Ni)", "starting_structure": "a calculated one from the Alexandria database"}, "ground_state": {"method": "r²SCAN+U+rVV10", "program": "our DFT code", "energy_above_hull_meV_per_atom": 140, "magnetic_order": "ferromagnetic", "kind_of_order_is_decided_in_this_method": false}, "notes_on_the_results": {"notes": ["The remaining notes are on the crystal's structure and ground state.", "Another structure of this formula, one built by analogy in space group I4_1md, lies 77 meV per atom below the crystal.", "The magnetic order is undecided, since the lowest states are too close to rank with confidence."]}, "run_times": {"this_property": ["Our DFT code, r²SCAN+U+rVV10 single point with Bader charges (5 atoms, 576 k-points, spin-polarised): 71 s on 4 vCPUs (Intel Xeon)."]}}